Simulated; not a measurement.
{"formula": "Sc2MnGe2", "space_group": "C2/m", "property": "Bader charges", "method": {"name": "r²SCAN, with Bader's analysis of the density", "program": "our DFT code", "known_error": "In our tests on over 100 crystals, our DFT code's and VASP's mean charges of an element differed by 0.01 e in the median, and by about 0.3 e at most, in perchlorates, where our DFT code's match a calculation with all the electrons."}, "notes": ["Sites are numbered by element in the order of the structure's list, and are given only where an element's atoms differ by 0.05 e or more.", "A Bader charge is not an oxidation state: in a salt it's usually smaller, and in an alloy it also counts how the atoms share the space.", "Our own script averages the atoms' charges, and gives any maximum of the density on a bond between two like atoms of a non-metal or metalloid to those atoms.", "Electrons between the atoms, as in an electride, count as an atom's unless the density has a maximum there.", "The remaining notes are on the crystal's structure and ground state.", "r²SCAN can give a metal moments that are too large, or that the real one lacks, and can choose the wrong order."], "structure": {"cell": {"a": 10.419, "b": 4.074, "c": 9.642, "beta": 117.5}, "sites": [["Sc", "4i", 0.0075, 0, 0.1776], ["Sc", "4i", 0.1829, 0, 0.6055], ["Mn", "4i", 0.2799, 0, 0.136], ["Ge", "4i", 0.3623, 0, 0.9276], ["Ge", "4i", 0.4743, 0, 0.6165]], "relaxed_in": "r²SCAN", "starting_structure": "a calculated one from the Open Quantum Materials Database"}, "values": {"mean_charges_e": {"Sc": 1.49, "Mn": 0.06, "Ge": -1.52}, "charges_of_unlike_sites_e": {"Ge1": -1.38, "Ge2": -1.66}, "mean_basin_volumes_Å3": {"Sc": 12.3, "Mn": 15.9, "Ge": 25.2}}, "ground_state": {"method": "r²SCAN", "program": "our DFT code", "energy_above_hull_meV_per_atom": 24, "magnetic_order": "antiferromagnetic"}, "run_times": {"this_property": ["Our DFT code, r²SCAN single point with Bader charges (10 atoms, 480 k-points, spin-polarised): 74 s on 16 vCPUs (AMD EPYC)."]}}